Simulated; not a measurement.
{"formula": "Sc3Ru3As2P", "space_group": "P-62m", "property": "relaxed structure and formation energy", "method": {"name": "r²SCAN", "program": "dft", "known_error": "On compounds other than oxides and halides in our tests, it missed measured formation enthalpies by 0.06 eV per atom and volumes by 1.6% on average. Its competing phases and elements may have used any of our builds. Put on one zero, their energies agreed within 0.13 meV per atom in nine of ten, but about one magnetic run in fifty ended in another state."}, "notes": ["A learned potential took the relaxation's first steps, and DFT finished it. No distortion of lower symmetry was looked for, except any that an order of spins or orbitals brings, so the crystal may be unstable against one.", "The hull is built from a list of measured and predicted phases of these elements, in the same method. Most of those were relaxed by a learned potential and then loosely by DFT, which in a few left the potential's cell as it was.", "In our tests the cohesive energies of 22 transition metals missed by 0.4 eV per atom on average, and a compound carries its elements' errors in proportion.", "The states at the Fermi level are averaged over about 0.1 eV.", "Our list of phases has no other structure of this formula, so none was compared."], "values": {"formation_energy_eV_per_atom": -1.172, "energy_above_hull_meV_per_atom": 0, "cohesive_energy_eV_per_atom": 5.63, "band_gap_eV": 0.0, "states_at_fermi_level_per_eV_per_atom": 0.3, "unenhanced_sommerfeld_coefficient_mJ_per_K2_per_mol_of_atoms": 0.7, "density_g_per_cm3": 7.29, "volume_Å3_per_atom": 15.67, "magnetic_order": "none", "dimensions_of_bonding": 3, "is_polar": false, "nearest_neighbours_Å": {"Ru–P": 2.41, "Ru–As": 2.61, "Sc–P": 2.69}, "neighbours": {"Sc": "1 P at 2.69 Å, 4 As at 2.73 Å, 6 Ru (4 at 2.97 and 2 at 3.02 Å) and 4 Sc at 3.53 Å", "Ru": "2 P at 2.41 Å, 2 As at 2.61 Å, 2 Ru at 2.74 Å and 6 Sc (4 at 2.97 and 2 at 3.02 Å) [RuP₂As₂ tetrahedron, angles 95 to 116°]", "As": "3 Ru at 2.61 Å and 6 Sc at 2.73 Å [AsRu₃Sc₆ tricapped trigonal prism]", "P": "6 Ru at 2.41 Å and 3 Sc at 2.69 Å [PRu₆Sc₃ tricapped trigonal prism]"}, "lowest_mixture_of_other_formulas": [{"formula": "ScRuAs", "space_group": "Ima2", "share_of_atoms": 0.667, "formation_energy_eV_per_atom": -1.068, "structure_is_by_analogy": true}, {"formula": "ScRuP", "space_group": "P-62m", "share_of_atoms": 0.333, "formation_energy_eV_per_atom": -1.291, "structure_is_from": "the Materials Project"}], "energy_above_that_mixture_meV_per_atom": -30}, "structure": {"cell": {"a": 6.687, "c": 3.64}, "sites": [["Sc", "3f", 0.4023, 0, 0], ["Ru", "3g", 0.7631, 0, 0.5], ["As", "2d", "1/3", "2/3", 0.5], ["P", "1a", 0, 0, 0]], "relaxed_in": "r²SCAN", "before_relaxation": {"source": "a calculated one from the Open Quantum Materials Database", "space_group": "P-62m", "cell": {"a": 6.713, "c": 3.666}, "sites": [["Sc", "3f", 0.4026, 0, 0], ["Ru", "3g", 0.7624, 0, 0.5], ["As", "2d", "1/3", "2/3", 0.5], ["P", "1a", 0, 0, 0]]}}, "notes_on_the_results": {"notes": ["Through its 4 As and 1 P, Sc shares edges with 6 Sc and 6 Ru, and corners with 10 Sc (Sc–P/As–Sc 120 to 136°) and 6 Ru. Through its 2 As and 2 P, Ru shares edges with 6 Sc and 2 Ru, and corners with 6 Sc and 10 Ru (Ru–P/As–Ru 98 to 142°).", "The formation energy is relative to hcp Sc (ferromagnetic in r²SCAN, unlike the real metal; the moments lower that metal by about 40 meV per Sc atom), hcp Ru, black As (not its usual form) and black P (measured enthalpies usually start from red P or else from white P, which lies higher).", "The relaxed crystal is itself among the listed phases, one from OQMD.", "No lower state came from starting with parallel spins.", "Its electrons could fill whole bands, but these overlap the next by at least 1.34 eV."]}, "run_times": {"relaxation_and_ground_state": ["The learned potential PET-MAD, first guess at the structure, which DFT may not use (9 atoms): 11 s on 4 vCPUs (AMD EPYC).", "r²SCAN single point, 5 runs (9 atoms): from 12 s (270 k-points, light settings) to 23 s (896 k-points) on 4 vCPUs (AMD EPYC), summing to 90 s.", "r²SCAN relaxation (9 atoms, 360 k-points, 5 steps): 16 s on 4 vCPUs (AMD EPYC).", "r²SCAN relaxation (9 atoms, 896 k-points, 4 steps): 17 s on 16 vCPUs (AMD EPYC).", "r²SCAN single point with band energies (9 atoms, 396 k-points, bands at 148 k-points): 34 s on 4 vCPUs (AMD EPYC).", "Together these used 15 vCPU-minutes."]}}